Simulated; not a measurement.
{"formula": "HfZr2N", "space_group": "Cmc2_1", "property": "electric field gradients and quadrupole couplings", "method": {"name": "r²SCAN", "program": "dft", "known_error": "In our tests on 74 crystals, 83 quadrupole couplings of various elements lay typically 10% from the measured ones, and within 25% four times in five, though small ones can be far off."}, "notes": ["The gradients are for atoms at rest. Vzz is the tensor's principal value of largest size. A coupling is the size of eQVzz/h, for the isotope's tabulated quadrupole moment Q (Stone, IAEA, INDC(NDS)-0833, 2021). A site's number counts its element's sites in the structure's order.", "Spin–orbit coupling is left out, which can move the gradients at and beside Hf. In our tests it moved some heavy elements' by next to nothing, and Bi's in Bi₂Se₃ by over half."], "caution": "Some of these results are doubtful; see the notes after them.", "values": {"sites": {"Hf": {"Vzz_1e21_V_per_m2": 16.8, "asymmetry": 0.47, "isotope": "177Hf", "quadrupole_coupling_size_MHz": 1366, "highest_NQR_line_MHz": 286}, "Zr1": {"Vzz_1e21_V_per_m2": 7.52, "asymmetry": 0.46, "isotope": "91Zr", "quadrupole_coupling_size_MHz": 32.0, "highest_NQR_line_MHz": 9.24}, "Zr2": {"Vzz_1e21_V_per_m2": -7.33, "asymmetry": 0.37, "isotope": "91Zr", "quadrupole_coupling_size_MHz": 31.2, "highest_NQR_line_MHz": 9.12}, "N": {"Vzz_1e21_V_per_m2": 0.66, "asymmetry": 0.54, "Vzz_axis": "at 75° to its shortest bond (to Hf)", "isotope": "14N", "quadrupole_coupling_size_MHz": 0.325, "highest_NQR_line_MHz": 0.288}}}, "structure": {"cell": {"a": 3.236, "b": 17.011, "c": 5.204}, "sites": [["Hf", "4a", 0, 0.1144, 0], ["Zr", "4a", 0, 0.2226, 0.4789], ["Zr", "4a", 0, 0.4418, -0.0003], ["N", "4a", 0, 0.3344, 0.7323]], "relaxed_in": "r²SCAN", "starting_structure": "a calculated one from the Alexandria database"}, "ground_state": {"method": "r²SCAN", "program": "dft", "energy_above_hull_meV_per_atom": 16, "magnetic_order": "none"}, "notes_on_the_results": {"notes": ["By Löwdin's projections, N's p orbital along the axis of Vzz holds 1.38 electrons, and the two across it 1.41 each on average. These counts move charge from anions to cations, so they compare only between sites with like neighbours, and to about 0.03 electron. In our tests an imbalance of under 0.2 electron followed the gradient poorly.", "At Hf, Zr1 and Zr2, a coarser mesh of k-points may change the gradient by up to a quarter, or by 0.04 × 10²¹ V/m² where it is small."]}, "run_times": {"this_property": ["r²SCAN single point with electric field gradients, 2 runs (8 atoms): 18 s (1,280 k-points) and 33 s (2,750 k-points) on 16 vCPUs (AMD EPYC).", "r²SCAN single point (8 atoms, 630 k-points): 50 s on 4 vCPUs (AMD EPYC).", "Together these used 17 vCPU-minutes."]}}